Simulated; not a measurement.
{"pair": "Ag–Hf", "atomic_numbers": [47, 72], "series": ["Short-range repulsion between Ag and another atom", "Short-range repulsion between Hf and another atom"], "about": "The energy of two neutral atoms as they're pushed together, over that of the separate atoms in the same method. It sets how an ion scatters and slows in plasma etching, sputtering and implantation. Each value is that of the lowest electronic state found with the nuclei at rest. A real collision can be too fast to stay in that state, and can eject electrons, and in a solid the neighbours change the last few eV.", "method": "All-electron calculations in PySCF, spin-unrestricted, with scalar relativity (spin-free X2C), Gaussian nuclei, density fitting and no spin–orbit coupling. The basis is Dyall's uncontracted all-electron triple-zeta one, to which we added even-tempered diffuse functions, and d and f functions in its gaps. It has no counterpoise correction. Of the functionals, r²SCAN is the main one, and only ωB97M-V has a term for dispersion.", "search": "At each distance r²SCAN searched the spins and the numbers of filled σ, π, δ and φ orbitals, in the like double-zeta basis, with real orbitals and the symmetry C2v. It moved one electron at a time, tried the neighbouring distances' configurations and orbitals, and tried opposite spins on the two atoms. The other methods ranked up to twelve of its configurations within 2 eV of its lowest, in that basis. Its own lowest few and each of theirs were then run in the triple-zeta basis, where each method gives its lowest. They all start from r²SCAN's orbitals, so they can miss a state that it puts higher or lacks, as where Hartree–Fock would part the two spins further, or slide into another of the same symmetry. No solution's stability was tested, so one may be a saddle point, and too high. For each free atom, up to eight within 2 eV were run in every method. A d-block atom was also run from every high-spin filling of its s and d orbitals, and of their hybrids. Under about 100 eV, Hartree–Fock then made a like search of its own for the pair, and gives the lower of its two results. MP2 and CCSD(T) weren't run on that search's states.", "correlated_methods": "CCSD(T) is unrestricted MP2 in the triple-zeta basis, plus the difference between CCSD(T) and MP2 in the double-zeta one, without its highest empty orbitals. For the pair it's the lowest over the configurations that are lowest in r²SCAN, ωB97M-V or MP2. A run with an amplitude over 0.6 has broken down, and isn't counted, for the pair or for an atom. CCSD(T) also needs the same Hartree–Fock determinant in both bases. So under 100 eV it isn't given where a jump in the difference between their MP2 correlation energies suggests otherwise, as at about 0.2% of points. MP2 and CCSD(T) correlate the outer 35 of the 119 electrons, and are given only at distances where a gap still lies between those and the rest. In MP2 tests of four heavy pairs that freeze shallow shells, that raised the repulsion by up to 4% at 20 to 110 eV, and by up to 16% at a few eV.", "formulas": "ZBL, Kr–C and Molière aren't calculations of this pair. They're the general screened Coulomb formulas that simulators of sputtering and implantation use, with the last two on Firsov's screening length, as in SDTrimSP's manual (Mutzke et al., report IPP 2019-02).", "numerical_checks": "A sample of 89 pairs was searched again, about twice as widely. Atoms with open d shells are the hardest to search, and there is one such atom in 39 of those pairs, and two in 14. Of the sample's 1845 distances, the second search was over 0.05 eV lower at 5 (at worst by 0.08 eV, for Mg–La at 2.2 Å, or 4% of its energy of 2.11 eV), and the first at 4 (at worst by 0.12 eV, for Br–Zr at 2 Å, or 7.1% of its energy of -1.67 eV). At 24 test geometries of 12 pairs, a much finer grid, exact integrals on the same density, and dropping fewer nearly dependent functions each moved r²SCAN's repulsion by at most 0.004 eV, and at most 0.7%.", "lab_check": "This sort of pair hasn't been checked against measurements, which we have only for pairs of noble gases. Pairs of noble gases missed our check against 26 curves of 14 pairs, which were fitted to the scattering of fast beams between 1954 and 1974, and mostly come from one review (Leonas, Sov. Phys. Usp. 15, 266 (1973)). At the middles of those curves, from 0.4 to 78 eV, r²SCAN's closest approach is off by a mean 5.4% (the mark was 5%, the signed mean is +3.7% and the worst 13%), CCSD(T)'s by 5.4% and the ZBL formula's by 9.7%. In its changes between pairs, of a mean 0.61 Å, r²SCAN is off by 21% (the mark was a third), with the right sign in 219 of the 222 over 0.1 Å.", "doubts": ["All the methods lack spin–orbit coupling, which is strong in Hf. In rough tests of six pairs with W, Pt, Pb or Bi (smeared r²SCAN without spin, in the double-zeta basis), it raised the repulsion by 8 to 48% at 2 to 5 eV, and moved it by up to 5% near 35 eV, and by at most 0.6% over 200 eV. So the last few eV are probably too low, and the free atom's spin needn't be the real one's."], "free_atoms_in_r²SCAN": {"Ag": {"spin": 1, "highest_filled_level_eV": -4.94}, "Hf": {"spin": 2, "highest_filled_level_eV": -3.78}}, "energies_eV": [{"distance_Å": 0.4, "r²SCAN": 7617.0, "LDA": 7598.3, "PBE0": 7612.3, "ωB97M-V": 7617.3, "Hartree–Fock": 7621.0, "ZBL": 8363.9, "Kr–C": 7386.2, "Molière": 8890.0}, {"distance_Å": 0.45, "r²SCAN": 5269.0, "LDA": 5254.7, "PBE0": 5265.4, "ωB97M-V": 5269.4, "Hartree–Fock": 5269.5, "MP2": 5274.5, "CCSD(T)": 5274.1, "ZBL": 5902.3, "Kr–C": 5152.4, "Molière": 6445.7}, {"distance_Å": 0.5, "r²SCAN": 3705.8, "LDA": 3694.7, "PBE0": 3703.5, "ωB97M-V": 3706.8, "Hartree–Fock": 3706.1, "ZBL": 4260.8, "Kr–C": 3675.4, "Molière": 4744.7}, {"distance_Å": 0.6, "r²SCAN": 1981.3, "LDA": 1973.5, "PBE0": 1980.4, "ωB97M-V": 1983.1, "Hartree–Fock": 1982.8, "ZBL": 2340.6, "Kr–C": 1972.0, "Molière": 2655.1}, {"distance_Å": 0.7, "r²SCAN": 1128.2, "LDA": 1122.4, "PBE0": 1128.0, "ωB97M-V": 1130.2, "Hartree–Fock": 1130.9, "ZBL": 1355.5, "Kr–C": 1115.8, "Molière": 1531.2}, {"distance_Å": 0.8, "r²SCAN": 656.3, "LDA": 651.8, "PBE0": 656.5, "ωB97M-V": 658.2, "Hartree–Fock": 660.3, "ZBL": 816.6, "Kr–C": 655.7, "Molière": 902.1}, {"distance_Å": 0.9, "r²SCAN": 389.2, "LDA": 385.9, "PBE0": 389.7, "ωB97M-V": 391.1, "Hartree–Fock": 393.1, "MP2": 388.3, "CCSD(T)": 390.4, "ZBL": 507.7, "Kr–C": 395.9, "Molière": 540.0}, {"distance_Å": 1.0, "r²SCAN": 237.0, "LDA": 234.4, "PBE0": 237.7, "ωB97M-V": 238.7, "Hartree–Fock": 240.7, "MP2": 235.9, "CCSD(T)": 237.8, "ZBL": 324.1, "Kr–C": 243.9, "Molière": 327.3}, {"distance_Å": 1.1, "r²SCAN": 147.9, "LDA": 145.7, "PBE0": 148.5, "ωB97M-V": 149.4, "Hartree–Fock": 151.4, "MP2": 146.9, "CCSD(T)": 148.5, "ZBL": 211.8, "Kr–C": 152.5, "Molière": 200.4}, {"distance_Å": 1.2, "r²SCAN": 93.72, "LDA": 91.73, "PBE0": 94.34, "ωB97M-V": 95.07, "Hartree–Fock": 97.12, "MP2": 92.7, "CCSD(T)": 94.32, "ZBL": 141.3, "Kr–C": 96.39, "Molière": 123.7}, {"distance_Å": 1.3, "r²SCAN": 59.79, "LDA": 57.88, "PBE0": 60.41, "ωB97M-V": 61.03, "Hartree–Fock": 63.12, "MP2": 58.82, "CCSD(T)": 60.4, "ZBL": 96.12, "Kr–C": 61.49, "Molière": 76.89}, {"distance_Å": 1.4, "r²SCAN": 38.1, "LDA": 36.35, "PBE0": 38.72, "ωB97M-V": 39.25, "Hartree–Fock": 41.56, "MP2": 37.25, "CCSD(T)": 38.69, "ZBL": 66.5, "Kr–C": 39.5, "Molière": 48.08}, {"distance_Å": 1.5, "r²SCAN": 24.22, "LDA": 22.64, "PBE0": 24.85, "ωB97M-V": 25.32, "Hartree–Fock": 27.67, "MP2": 23.54, "CCSD(T)": 24.82, "ZBL": 46.73, "Kr–C": 25.53, "Molière": 30.22}, {"distance_Å": 1.6, "r²SCAN": 15.3, "LDA": 13.87, "PBE0": 15.94, "ωB97M-V": 16.36, "Hartree–Fock": 18.64, "MP2": 14.85, "CCSD(T)": 15.94, "ZBL": 33.3, "Kr–C": 16.58, "Molière": 19.08}, {"distance_Å": 1.8, "r²SCAN": 5.69, "LDA": 4.422, "PBE0": 6.327, "ωB97M-V": 6.638, "Hartree–Fock": 8.853, "MP2": 5.57, "CCSD(T)": 6.122, "ZBL": 17.53, "Kr–C": 7.077, "Molière": 7.692}, {"distance_Å": 2.0, "r²SCAN": 1.445, "LDA": 0.368, "PBE0": 2.039, "ωB97M-V": 2.259, "Hartree–Fock": 4.223, "MP2": 1.583, "CCSD(T)": 1.838, "ZBL": 9.588, "Kr–C": 3.06, "Molière": 3.14}, {"distance_Å": 2.2, "r²SCAN": -0.446, "LDA": -1.385, "PBE0": 0.048, "ωB97M-V": 0.192, "Hartree–Fock": 1.838, "MP2": -0.167, "CCSD(T)": -0.135, "ZBL": 5.399, "Kr–C": 1.337, "Molière": 1.295}, {"distance_Å": 2.4, "r²SCAN": -1.261, "LDA": -2.044, "PBE0": -0.859, "ωB97M-V": -0.767, "Hartree–Fock": 0.603, "MP2": -0.944, "CCSD(T)": -1.017, "ZBL": 3.107, "Kr–C": 0.589, "Molière": 0.538}], "closest_approach": {"about": "The turning point of a head-on collision with that energy in the centre-of-mass frame, by interpolating each method's energies.", "values": [{"energy_eV": 1, "distance_Å": {"r²SCAN": 2.035, "LDA": 1.955, "PBE0": 2.085, "ωB97M-V": 2.103, "Hartree–Fock": 2.316, "MP2": 2.05, "CCSD(T)": 2.067, "ZBL": 2.828, "Kr–C": 2.271, "Molière": 2.259}, "formulas'_errors_in_%_of_r²SCAN's_distance": {"ZBL": 39.0, "Kr–C": 11.6, "Molière": 11.0}, "of_the_methods_but_Hartree–Fock": {"spread_in_%_of_r²SCAN's_distance": 7.3, "against_ZBL": "all stop the atoms closer together"}}, {"energy_eV": 3, "distance_Å": {"r²SCAN": 1.907, "LDA": 1.853, "PBE0": 1.94, "ωB97M-V": 1.954, "Hartree–Fock": 2.087, "MP2": 1.909, "CCSD(T)": 1.928, "ZBL": 2.413, "Kr–C": 2.005, "Molière": 2.01}, "formulas'_errors_in_%_of_r²SCAN's_distance": {"ZBL": 26.5, "Kr–C": 5.1, "Molière": 5.4}, "of_the_methods_but_Hartree–Fock": {"spread_in_%_of_r²SCAN's_distance": 5.3, "against_ZBL": "all stop the atoms closer together"}}, {"energy_eV": 10, "distance_Å": {"r²SCAN": 1.689, "LDA": 1.663, "PBE0": 1.703, "ωB97M-V": 1.711, "Hartree–Fock": 1.767, "MP2": 1.683, "CCSD(T)": 1.7, "ZBL": 1.986, "Kr–C": 1.718, "Molière": 1.742}, "formulas'_errors_in_%_of_r²SCAN's_distance": {"ZBL": 17.5, "Kr–C": 1.7, "Molière": 3.1}, "of_the_methods_but_Hartree–Fock": {"spread_in_%_of_r²SCAN's_distance": 2.9, "against_ZBL": "all stop the atoms closer together"}}, {"energy_eV": 30, "distance_Å": {"r²SCAN": 1.453, "LDA": 1.441, "PBE0": 1.458, "ωB97M-V": 1.461, "Hartree–Fock": 1.48, "MP2": 1.447, "CCSD(T)": 1.457, "ZBL": 1.632, "Kr–C": 1.463, "Molière": 1.502}, "formulas'_errors_in_%_of_r²SCAN's_distance": {"ZBL": 12.3, "Kr–C": 0.7, "Molière": 3.4}, "of_the_methods_but_Hartree–Fock": {"spread_in_%_of_r²SCAN's_distance": 1.4, "against_ZBL": "all stop the atoms closer together"}}, {"energy_eV": 100, "distance_Å": {"r²SCAN": 1.186, "LDA": 1.181, "PBE0": 1.187, "ωB97M-V": 1.189, "Hartree–Fock": 1.193, "MP2": 1.183, "CCSD(T)": 1.187, "ZBL": 1.29, "Kr–C": 1.192, "Molière": 1.245}, "formulas'_errors_in_%_of_r²SCAN's_distance": {"ZBL": 8.8, "Kr–C": 0.5, "Molière": 5.0}, "of_the_methods_but_Hartree–Fock": {"spread_in_%_of_r²SCAN's_distance": 0.6, "against_ZBL": "all stop the atoms closer together"}}, {"energy_eV": 300, "distance_Å": {"r²SCAN": 0.952, "LDA": 0.95, "PBE0": 0.952, "ωB97M-V": 0.953, "Hartree–Fock": 0.954, "MP2": 0.952, "CCSD(T)": 0.953, "ZBL": 1.018, "Kr–C": 0.957, "Molière": 1.018}, "formulas'_errors_in_%_of_r²SCAN's_distance": {"ZBL": 6.9, "Kr–C": 0.5, "Molière": 6.9}, "of_the_methods_but_Hartree–Fock": {"spread_in_%_of_r²SCAN's_distance": 0.3, "against_ZBL": "all stop the atoms closer together"}}, {"energy_eV": 1000, "distance_Å": {"r²SCAN": 0.722, "LDA": 0.721, "PBE0": 0.722, "ωB97M-V": 0.722, "Hartree–Fock": 0.723, "ZBL": 0.759, "Kr–C": 0.72, "Molière": 0.78}, "formulas'_errors_in_%_of_r²SCAN's_distance": {"ZBL": 5.2, "Kr–C": -0.3, "Molière": 8.1}, "of_the_methods_but_Hartree–Fock": {"spread_in_%_of_r²SCAN's_distance": 0.2, "against_ZBL": "all stop the atoms closer together"}}, {"energy_eV": 3000, "distance_Å": {"r²SCAN": 0.532, "LDA": 0.532, "PBE0": 0.532, "ωB97M-V": 0.532, "Hartree–Fock": 0.532, "ZBL": 0.557, "Kr–C": 0.532, "Molière": 0.578}, "formulas'_errors_in_%_of_r²SCAN's_distance": {"ZBL": 4.7, "Kr–C": -0.1, "Molière": 8.7}, "of_the_methods_but_Hartree–Fock": {"spread_in_%_of_r²SCAN's_distance": 0.1, "against_ZBL": "all stop the atoms closer together"}}]}, "momentum_transfer_cross_section": {"about": "The classical scattering integral of 1 − cos θ over the impact area, at that energy in the centre-of-mass frame, by our own quadrature. A calculated curve counts only where it's positive, so the pair's attraction is left out. The nuclear stopping is the energy that the moving atom loses to one at rest, integrated over the impact area, and so is that area times half its loss in a head-on collision. It's for the elements' mean masses, and leaves out electronic stopping.", "values": [{"energy_eV": 100, "area_Å²": {"r²SCAN": 5.02, "LDA": 4.98, "PBE0": 5.03, "ωB97M-V": 5.05, "MP2": 4.99, "CCSD(T)": 5.04, "ZBL": 6.0, "Kr–C": 5.04, "Molière": 5.43}, "formulas'_errors_in_%_of_r²SCAN's_area": {"ZBL": 19.4, "Kr–C": 0.4, "Molière": 8.1}, "nuclear_stopping": {"Ag on Hf": {"energy_in_the_laboratory_eV": 160, "eV_Å²": {"r²SCAN": 379.0, "ZBL": 452.0}}, "Hf on Ag": {"energy_in_the_laboratory_eV": 265, "eV_Å²": {"r²SCAN": 626.0, "ZBL": 748.0}}}}, {"energy_eV": 300, "area_Å²": {"r²SCAN": 3.3, "LDA": 3.29, "PBE0": 3.31, "ωB97M-V": 3.31, "MP2": 3.3, "CCSD(T)": 3.31, "ZBL": 3.8, "Kr–C": 3.33, "Molière": 3.72}, "formulas'_errors_in_%_of_r²SCAN's_area": {"ZBL": 15.1, "Kr–C": 0.9, "Molière": 12.5}, "nuclear_stopping": {"Ag on Hf": {"energy_in_the_laboratory_eV": 481, "eV_Å²": {"r²SCAN": 747.0, "ZBL": 859.0}}, "Hf on Ag": {"energy_in_the_laboratory_eV": 796, "eV_Å²": {"r²SCAN": 1240.0, "ZBL": 1420.0}}}}, {"energy_eV": 1000, "area_Å²": {"r²SCAN": 1.95, "LDA": 1.95, "PBE0": 1.95, "ωB97M-V": 1.95, "ZBL": 2.18, "Kr–C": 1.95, "Molière": 2.27}, "formulas'_errors_in_%_of_r²SCAN's_area": {"ZBL": 11.5, "Kr–C": 0.1, "Molière": 16.1}, "nuclear_stopping": {"Ag on Hf": {"energy_in_the_laboratory_eV": 1604, "eV_Å²": {"r²SCAN": 1470.0, "ZBL": 1640.0}}, "Hf on Ag": {"energy_in_the_laboratory_eV": 2655, "eV_Å²": {"r²SCAN": 2430.0, "ZBL": 2710.0}}}}, {"energy_eV": 3000, "area_Å²": {"r²SCAN": 1.11, "LDA": 1.11, "PBE0": 1.11, "ωB97M-V": 1.11, "ZBL": 1.22, "Kr–C": 1.1, "Molière": 1.31}, "formulas'_errors_in_%_of_r²SCAN's_area": {"ZBL": 9.8, "Kr–C": -0.4, "Molière": 18.2}, "nuclear_stopping": {"Ag on Hf": {"energy_in_the_laboratory_eV": 4813, "eV_Å²": {"r²SCAN": 2500.0, "ZBL": 2750.0}}, "Hf on Ag": {"energy_in_the_laboratory_eV": 7964, "eV_Å²": {"r²SCAN": 4140.0, "ZBL": 4550.0}}}}]}, "electronic_states": {"about": "In r²SCAN. The screening is the energy as a share of the bare nuclei's repulsion. The spin is the excess of electrons with one spin over those with the other, or 2S. Where S² is well over S(S + 1), the determinant mixes several spin states, and its spin needn't be the true ground state's. Other methods' spins are given where their lowest configuration's differs. A dipole is positive if the second atom's end is. The next configuration's energy is over the lowest's, and is given only where one that was run lies within 1 eV. It has to differ in its numbers of σ, π, δ or φ electrons, or of doubly filled orbitals.", "values": [{"distance_Å": 0.4, "screening": 0.0625, "electrons": "42 σ, 49 π, 24 δ, 4 φ", "spin": 3, "S²": 3.76, "highest_filled_level_eV": -3.86, "dipole_D": -1.27, "next_configuration_eV": 0.07, "starts_tried": 18}, {"distance_Å": 0.45, "screening": 0.0487, "electrons": "43 σ, 50 π, 22 δ, 4 φ", "spin": 5, "S²": 8.76, "highest_filled_level_eV": -4.33, "dipole_D": 0.48, "next_configuration_eV": 0.71, "starts_tried": 20}, {"distance_Å": 0.5, "screening": 0.038, "electrons": "43 σ, 50 π, 22 δ, 4 φ", "spin": 5, "S²": 8.76, "highest_filled_level_eV": -3.95, "dipole_D": 1.48, "starts_tried": 22}, {"distance_Å": 0.6, "screening": 0.0244, "electrons": "43 σ, 50 π, 22 δ, 4 φ", "spin": 5, "S²": 8.75, "highest_filled_level_eV": -3.17, "dipole_D": 4.11, "next_configuration_eV": 0.32, "starts_tried": 23}, {"distance_Å": 0.7, "screening": 0.0162, "electrons": "44 σ, 50 π, 21 δ, 4 φ", "spin": 5, "S²": 8.75, "highest_filled_level_eV": -3.98, "dipole_D": -0.56, "spin_in_other_methods": {"LDA": 3, "ωB97M-V": 3}, "next_configuration_eV": 0.24, "starts_tried": 25}, {"distance_Å": 0.8, "screening": 0.0108, "electrons": "44 σ, 50 π, 21 δ, 4 φ", "spin": 3, "S²": 3.79, "highest_filled_level_eV": -4.12, "dipole_D": 4.0, "next_configuration_eV": 0.61, "starts_tried": 21}, {"distance_Å": 0.9, "screening": 0.00719, "electrons": "44 σ, 50 π, 21 δ, 4 φ", "spin": 3, "S²": 3.78, "highest_filled_level_eV": -4.05, "dipole_D": 4.0, "next_configuration_eV": 0.8, "starts_tried": 22}, {"distance_Å": 1.0, "screening": 0.00486, "electrons": "44 σ, 50 π, 21 δ, 4 φ", "spin": 3, "S²": 3.78, "highest_filled_level_eV": -4.12, "dipole_D": 4.06, "next_configuration_eV": 0.76, "starts_tried": 24}, {"distance_Å": 1.1, "screening": 0.00334, "electrons": "44 σ, 50 π, 21 δ, 4 φ", "spin": 3, "S²": 3.78, "highest_filled_level_eV": -4.23, "dipole_D": 4.12, "next_configuration_eV": 0.5, "starts_tried": 25}, {"distance_Å": 1.2, "screening": 0.00231, "electrons": "44 σ, 50 π, 21 δ, 4 φ", "spin": 3, "S²": 3.77, "highest_filled_level_eV": -4.11, "dipole_D": 4.12, "next_configuration_eV": 0.2, "starts_tried": 26}, {"distance_Å": 1.3, "screening": 0.0016, "electrons": "45 σ, 49 π, 21 δ, 4 φ", "spin": 3, "S²": 3.76, "highest_filled_level_eV": -4.16, "dipole_D": 2.16, "spin_in_other_methods": {"Hartree–Fock": 5}, "next_configuration_eV": 0.1, "starts_tried": 27}, {"distance_Å": 1.4, "screening": 0.00109, "electrons": "45 σ, 49 π, 21 δ, 4 φ", "spin": 3, "S²": 3.76, "highest_filled_level_eV": -3.93, "dipole_D": 2.38, "next_configuration_eV": 0.35, "starts_tried": 29}, {"distance_Å": 1.5, "screening": 0.000746, "electrons": "45 σ, 49 π, 21 δ, 4 φ", "spin": 3, "S²": 3.76, "highest_filled_level_eV": -3.72, "dipole_D": 2.58, "next_configuration_eV": 0.26, "starts_tried": 24}, {"distance_Å": 1.6, "screening": 0.000502, "electrons": "45 σ, 49 π, 21 δ, 4 φ", "spin": 3, "S²": 3.77, "highest_filled_level_eV": -3.55, "dipole_D": 2.72, "next_configuration_eV": 0.28, "starts_tried": 25}, {"distance_Å": 1.8, "screening": 0.00021, "electrons": "45 σ, 49 π, 21 δ, 4 φ", "spin": 3, "S²": 3.77, "highest_filled_level_eV": -3.36, "dipole_D": 2.38, "spin_in_other_methods": {"LDA": 1, "ωB97M-V": 1, "MP2": 1, "CCSD(T)": 1}, "next_configuration_eV": 0.1, "starts_tried": 25}, {"distance_Å": 2.0, "screening": 5.93e-05, "electrons": "45 σ, 49 π, 21 δ, 4 φ", "spin": 3, "S²": 3.77, "highest_filled_level_eV": -3.37, "dipole_D": 1.88, "spin_in_other_methods": {"LDA": 1, "ωB97M-V": 1, "MP2": 1, "CCSD(T)": 1}, "next_configuration_eV": 0.09, "starts_tried": 24}, {"distance_Å": 2.2, "screening": -2.01e-05, "electrons": "45 σ, 49 π, 21 δ, 4 φ", "spin": 3, "S²": 3.77, "highest_filled_level_eV": -3.43, "dipole_D": 1.6, "spin_in_other_methods": {"LDA": 1, "PBE0": 1, "ωB97M-V": 1, "MP2": 1, "CCSD(T)": 1}, "next_configuration_eV": 0.01, "starts_tried": 25}, {"distance_Å": 2.4, "screening": -6.21e-05, "electrons": "46 σ, 49 π, 20 δ, 4 φ", "spin": 1, "S²": 1.52, "highest_filled_level_eV": -3.77, "dipole_D": 1.41, "spin_in_other_methods": {"Hartree–Fock": 3}, "next_configuration_eV": 0.02, "starts_tried": 22}]}, "convergence_with_the_basis": [{"distance_Å": 0.5, "r²SCAN_eV": {"double_zeta": 3741.0, "triple_zeta": 3705.8, "quadruple_zeta": 3696.3}, "triple_over_quadruple_in_%": 0.3}, {"distance_Å": 1.0, "r²SCAN_eV": {"double_zeta": 242.8, "triple_zeta": 237.0, "quadruple_zeta": 235.3}, "triple_over_quadruple_in_%": 0.7}, {"distance_Å": 1.5, "r²SCAN_eV": {"double_zeta": 24.67, "triple_zeta": 24.22, "quadruple_zeta": 23.97}, "triple_over_quadruple_in_%": 1.1}, {"distance_Å": 1.8, "r²SCAN_eV": {"double_zeta": 5.813, "triple_zeta": 5.69, "quadruple_zeta": 5.612}, "triple_over_quadruple_in_%": 1.4}], "against_VASP": {"about": "How close VASP's PAW files can come. These are other runs than those above: r²SCAN without spin and with Fermi smearing of 0.3 eV, for the pair and its atoms, so that both codes treat spin and occupations alike. The values are free energies. VASP had its PBE-made files, a cubic box of 11 Å and the stated cutoff. Its error is against PySCF with all electrons, and includes those of its frozen cores, its overlapping spheres, its cutoff and its box, and that of PySCF's basis. The box's reached 3.5% in tests with Cs, at 3 eV. VASP's error is given as a percentage only where the all-electron repulsion is over 3 eV. A null is a run that didn't converge or finish, as VASP's may not where its spheres overlap far.", "values": [{"distance_Å": 1.1, "all_electrons_eV": 147.7, "VASP_eV": {"Ag and Hf at 400 eV": 31.14, "Ag_pv and Hf_pv at 400 eV": 157.4, "Ag_sv_GW and Hf_sv_GW at 900 eV": 161.2}, "error_in_%": {"Ag and Hf at 400 eV": -78.9, "Ag_pv and Hf_pv at 400 eV": 6.5, "Ag_sv_GW and Hf_sv_GW at 900 eV": 9.1}}, {"distance_Å": 1.2, "all_electrons_eV": 93.46, "VASP_eV": {"Ag and Hf at 400 eV": 20.9, "Ag_pv and Hf_pv at 400 eV": 100.9, "Ag_sv_GW and Hf_sv_GW at 900 eV": 102.0}, "error_in_%": {"Ag and Hf at 400 eV": -77.6, "Ag_pv and Hf_pv at 400 eV": 8.0, "Ag_sv_GW and Hf_sv_GW at 900 eV": 9.2}}, {"distance_Å": 1.3, "all_electrons_eV": 59.44, "VASP_eV": {"Ag and Hf at 400 eV": 14.85, "Ag_pv and Hf_pv at 400 eV": 63.8, "Ag_sv_GW and Hf_sv_GW at 900 eV": 64.26}, "error_in_%": {"Ag and Hf at 400 eV": -75.0, "Ag_pv and Hf_pv at 400 eV": 7.3, "Ag_sv_GW and Hf_sv_GW at 900 eV": 8.1}}, {"distance_Å": 1.4, "all_electrons_eV": 37.77, "VASP_eV": {"Ag and Hf at 400 eV": 10.76, "Ag_pv and Hf_pv at 400 eV": 39.89, "Ag_sv_GW and Hf_sv_GW at 900 eV": 40.33}, "error_in_%": {"Ag and Hf at 400 eV": -71.5, "Ag_pv and Hf_pv at 400 eV": 5.6, "Ag_sv_GW and Hf_sv_GW at 900 eV": 6.8}}, {"distance_Å": 1.5, "all_electrons_eV": 23.88, "VASP_eV": {"Ag and Hf at 400 eV": 7.722, "Ag_pv and Hf_pv at 400 eV": 24.74, "Ag_sv_GW and Hf_sv_GW at 900 eV": 25.21}, "error_in_%": {"Ag and Hf at 400 eV": -67.7, "Ag_pv and Hf_pv at 400 eV": 3.6, "Ag_sv_GW and Hf_sv_GW at 900 eV": 5.6}}, {"distance_Å": 1.6, "all_electrons_eV": 14.94, "VASP_eV": {"Ag and Hf at 400 eV": 5.474, "Ag_pv and Hf_pv at 400 eV": 15.18, "Ag_sv_GW and Hf_sv_GW at 900 eV": 15.6}, "error_in_%": {"Ag and Hf at 400 eV": -63.3, "Ag_pv and Hf_pv at 400 eV": 1.6, "Ag_sv_GW and Hf_sv_GW at 900 eV": 4.5}}, {"distance_Å": 1.8, "all_electrons_eV": 5.313, "VASP_eV": {"Ag and Hf at 400 eV": 2.294, "Ag_pv and Hf_pv at 400 eV": 5.22, "Ag_sv_GW and Hf_sv_GW at 900 eV": 5.394}, "error_in_%": {"Ag and Hf at 400 eV": -56.8, "Ag_pv and Hf_pv at 400 eV": -1.7, "Ag_sv_GW and Hf_sv_GW at 900 eV": 1.5}}, {"distance_Å": 2.0, "all_electrons_eV": 1.089, "VASP_eV": {"Ag and Hf at 400 eV": 0.195, "Ag_pv and Hf_pv at 400 eV": 0.991, "Ag_sv_GW and Hf_sv_GW at 900 eV": 1.035}}, {"distance_Å": 2.2, "all_electrons_eV": -0.782, "VASP_eV": {"Ag and Hf at 400 eV": -1.043, "Ag_pv and Hf_pv at 400 eV": -0.848, "Ag_sv_GW and Hf_sv_GW at 900 eV": -0.827}}, {"distance_Å": 2.4, "all_electrons_eV": -1.549, "VASP_eV": {"Ag and Hf at 400 eV": -1.623, "Ag_pv and Hf_pv at 400 eV": -1.583, "Ag_sv_GW and Hf_sv_GW at 900 eV": -1.564}}]}, "run_times": ["a free atom's levels in PySCF, in r²SCAN and then Hartree–Fock, to choose its frozen core, 2 runs (1 atoms): 4 to 20 s each on 16 vCPUs (AMD EPYC).", "all-electron runs of a free atom in PySCF: a search of its configurations in r²SCAN, and then LDA, PBE0, ωB97M-V, Hartree–Fock, MP2 and CCSD(T), 2 runs (1 atoms): 29 to 657 s each on 16 vCPUs (AMD EPYC).", "all-electron runs of the pair at each distance in PySCF: a search of its configurations in r²SCAN, and then LDA, PBE0, ωB97M-V, Hartree–Fock, MP2 and CCSD(T) (2 atoms): 19,450 s on 32 vCPUs (AMD EPYC).", "a search of the pair's configurations, in all-electron Hartree–Fock in PySCF (2 atoms): 14,927 s on 32 vCPUs (AMD EPYC).", "all-electron runs of a free atom in PySCF, from each high-spin filling of its s and d orbitals: r²SCAN, LDA, PBE0, ωB97M-V, Hartree–Fock, MP2 and CCSD(T), 2 runs (1 atoms): 32 to 282 s each on 16 vCPUs (AMD EPYC, Intel Xeon).", "all-electron r²SCAN single points without spin in PySCF, of the pair and its atoms (2 atoms): 485 s on 16 vCPUs (AMD EPYC)."]}